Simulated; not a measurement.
{"material": "amorphous WO₃", "defect": "Cr in place of W", "method": "These results are calculated by density functional theory, in the hybrid HSE06 unless a key names another functional. The film is modelled by 6 periodic cells, with no surface, which were chosen from 7 for a low energy and a wide gap. First the learned potential PET-MAD-S 1.6 quenched them from the melt at about 70 K/ps, with springs to keep hot anions from pairing. r²SCAN then aged each by keeping whichever of over 100 local disturbances lowered it, and r²SCAN+rVV10 relaxed it to zero stress. Plain r²SCAN then relaxed its atoms once more. Each site is a random W atom of a cell. The film only relaxes about the defect, and isn't melted or annealed with it, so an impurity that was there during growth may be bonded otherwise. Our plane-wave PAW DFT code relaxed each charge at fixed volume and spin, first in r²SCAN (500 eV) from distorted starts and from the neighbouring charges' structures, and then in HSE06 (450 eV) from the best of those, and at some sites also from the bond that two holes make in the cell with nothing added, at Γ. Spin–orbit coupling and zero-point motion are left out. Charged cells have Kumagai and Oba's correction, and vertical levels that of Gake et al., both in our own code, with the film's dielectric constants from perturbation theory in r²SCAN, at Γ in one to three of its cells. A carrier that is trapped away from the defect gets a point charge of its own, even in a neutral cell. Where such a neutral has one pair and no spin, the defect's point charge is shifted by the dipole of the ions' moves. With a distant carrier the correction is rough, and can be off by more than the error stated below.", "known_error": "In our tests, mostly on vacancies, H and main-group guests in oxides and nitrides, a site's thermodynamic level in HSE06 moved by 0.05 eV in VASP at the same structures (root mean square), by 0.2 in a cell four times as large, and by 0.2 with 60% more starts, which moved a mean of six sites by 0.1. Most hardly moved, and a few by 1 eV or more. Those starts moved HSE06's vertical levels by 0.4 eV, and formation energies in both HSE06 and r²SCAN by 0.2, apart from two sites in Si₃N₄. Where we compared them, HSE06's gaps of such cells lay from about 1.5 eV under measured ones (SiO₂ and AlN) to about 1 over (Nb₂O₅), so whether a level near an edge is in a real film's gap isn't settled.", "check_against_measurements": "In HSE06, eleven vertical levels in amorphous oxides were 0.9 eV from measured absorption, photoemission and detrapping energies (root mean square), which misses our bar of 0.6, though an absorption also has the attraction that these leave out. The error in a change was 1.2 eV, against 2.1 for predicting none. HSE06's thermodynamic levels in two silicate glasses failed against redox potentials in melts: under 80% of pairs were in order, and changes were worse than predicting none. A melt compensates each charge and these cells don't, and the errors follow the defect's charge, by about 1 eV for each unit.", "definitions": "A level is the Fermi level at which two relaxed charges are equal in energy, whatever barrier lies between them. A vertical level keeps the atoms of its first charge, and has no attraction between electron and hole. Each method's edges are its own highest filled and lowest empty levels of the same cell with nothing added. They can be tail states, and they and the film's own traps can lie on the miscoordinated atoms that a fast quench leaves. U is the level at which a charge gains an electron less that at which it loses one. It is given only at sites where every carrier is on or beside the defect, and the spin on the Cr changes in both steps with no bond between anions made or broken, so its mean needn't be the difference of the mean levels. A carrier counts as spread if under about half of it lies in a sphere of 15 atoms' volume. So small a cell can't hold a shallow, hydrogen-like state. A state with no unpaired electron is spin-restricted. Some vertical levels' final states were also tried with two unpaired electrons, of parallel or opposed spins, and the lowest that is on or beside the defect counts. Each method has its own state of each charge, which is the lowest that it found before any correction, except that one with a spread carrier has to be 0.7 eV lower to count, and one with a carrier trapped elsewhere 0.5 eV. Charges that weren't tried can be lower, as the film itself can trap further carriers. A bond is any contact within 0.45 Å of the covalent radii's sum that no third atom bridges at over 80°. But two cations, or two anions, that have two N or O neighbours in common count as bonded only if they share a filled orbital near the gap. Formation energies have the Fermi level at the method's own valence edge, and exchange atoms with bcc Cr and bcc W. They leave out what the glass itself gained, where undoing the defect shows a gain. If the Cr held all the change, its formal valence would be the charge plus 6. An atom's spin or share is that in its Voronoi cell. Where a state lists contacts between the film's cations, two that have an N or O neighbour in common appear only if they share a filled orbital near the gap. A real bond can be missing from that list.", "charges_tried": ["+1", "0", "−1", "−2", "−3", "−4"], "site": "5 of 6", "place_angstrom": [1.42, 8.78, -0.11], "bonds_of_the_W_that_was_there_in_r2scan": "O at 1.79, O at 1.79, O at 1.82, O at 1.96, O at 2.05, O at 2.18 Å", "the_host_cells_atoms_by_number_of_bonds_in_r2scan": {"O": {"1": 19, "2": 59, "3": 2, "4": 1}, "W": {"4": 2, "5": 11, "6": 14}}, "structure_before_relaxing_made_from_the_r2scan_host": {"lattice_angstrom": [[13.374, -1.443, -0.63], [-1.447, 11.248, -0.849], [-0.595, -0.816, 14.211]], "positions_angstrom": {"O1": [7.93, -0.95, 10.58], "O2": [1.66, 8.28, 4.82], "O3": [2.89, 4.2, 7.18], "O4": [11.06, 7.32, 10.98], "O5": [3.67, 4.47, -1.03], "O6": [5.8, 1.0, 13.65], "O7": [8.21, 0.71, 8.37], "O8": [-0.3, 8.32, -0.33], "O9": [2.09, 5.77, 5.51], "O10": [-0.54, 13.14, 4.36], "O11": [12.19, 4.43, -0.32], "O12": [3.42, 1.21, 6.12], "O13": [3.46, 5.69, 9.43], "O14": [5.84, 3.75, 13.63], "O15": [7.84, 7.04, 8.69], "O16": [6.9, 5.35, 4.56], "O17": [5.08, 8.54, 5.08], "O18": [1.64, 6.69, -0.65], "O19": [-0.4, 6.8, 5.9], "O20": [3.27, 6.13, 12.15], "O21": [5.88, 5.68, 10.24], "O22": [7.92, 1.1, 1.67], "O23": [0.51, 3.39, 12.7], "O24": [0.62, 9.84, 10.34], "O25": [-3.66, 6.85, 10.05], "O26": [6.2, 7.37, 2.68], "O27": [7.21, 4.53, 8.21], "O28": [2.78, 0.08, 9.19], "O29": [3.03, 1.44, 2.77], "O30": [1.18, 8.39, 12.4], "O31": [1.45, 4.8, 10.67], "O32": [3.33, 8.43, 0.15], "O33": [3.04, 2.9, 9.39], "O34": [4.44, 5.93, 4.45], "O35": [-1.07, 6.34, 11.54], "O36": [5.82, 9.74, 0.2], "O37": [1.35, 10.52, 0.43], "O38": [5.23, 7.59, 11.85], "O39": [3.17, 3.33, 4.43], "O40": [10.3, -0.29, 13.79], "O41": [6.89, 9.04, 7.17], "O42": [3.28, 7.71, 6.97], "O43": [6.28, 10.46, 12.46], "O44": [9.88, 5.69, 12.91], "O45": [1.31, 8.28, 1.88], "O46": [0.8, 8.83, 7.28], "O47": [7.24, 1.49, 10.84], "O48": [0.71, 10.76, 3.5], "O49": [3.08, -0.27, 13.44], "O50": [-1.12, 8.32, 9.1], "O51": [8.71, 9.03, 11.07], "O52": [9.65, 8.48, 6.99], "O53": [9.69, 0.83, 11.44], "O54": [10.35, 3.34, 11.51], "O55": [5.14, 7.86, 8.94], "O56": [5.92, 6.74, 6.68], "O57": [3.69, 9.47, 12.51], "O58": [5.3, 1.23, 9.15], "O59": [9.88, 8.29, 13.41], "O60": [4.44, -0.23, 11.14], "O61": [8.25, 2.56, 13.21], "O62": [5.25, 0.45, 1.33], "O63": [0.55, 3.44, 8.47], "O64": [4.39, 2.77, 0.71], "O65": [1.24, 6.07, 7.99], "O66": [1.91, 1.93, 0.27], "O67": [0.2, -0.36, 9.06], "O68": [4.63, 2.32, 11.52], "O69": [2.16, 1.4, 11.48], "O70": [-0.5, 0.79, 12.27], "O71": [8.54, 5.88, 6.47], "O72": [5.73, 7.0, 0.08], "O73": [8.07, 6.54, 11.33], "O74": [2.95, 8.22, 10.38], "O75": [3.34, 9.81, 3.1], "O76": [7.71, 7.84, 4.97], "O77": [8.01, 3.16, 5.9], "O78": [7.95, 3.98, 10.74], "O79": [5.28, 4.11, 6.17], "O80": [11.86, 4.17, 8.28], "O81": [4.6, 10.06, 7.61], "W82": [3.67, 4.66, 5.5], "W83": [8.65, 2.47, 11.57], "W84": [4.74, 2.51, 13.33], "W85": [8.14, 7.74, 6.88], "W86": [-2.12, 6.05, 13.2], "W87": [4.94, 8.34, 6.91], "W88": [11.49, 5.44, 9.33], "W89": [2.47, 1.43, 4.72], "W90": [1.18, 7.13, 6.41], "W91": [7.0, 0.33, 0.49], "W92": [0.9, 1.63, 12.73], "W93": [4.37, 6.98, 10.23], "W94": [9.6, 7.51, 11.92], "W95": [9.35, -0.67, 12.45], "W96": [2.31, 9.73, 11.35], "W97": [3.53, 1.15, 1.07], "W98": [1.75, 9.27, 3.33], "W99": [6.15, 7.06, 4.34], "W100": [7.21, 4.58, 6.31], "W101": [3.75, 1.37, 10.01], "W102": [1.88, 4.44, 8.73], "W103": [7.6, 5.56, 9.77], "W104": [1.95, 4.88, 12.42], "W105": [5.0, 8.32, -0.67], "W106": [-0.01, 9.82, 8.62], "W107": [7.07, 0.12, 9.47], "Cr108": [1.42, 8.78, -0.11]}}, "gap_in_hse06_ev": 3.59, "gap_in_r2scan_ev": 2.62, "levels": [{"charges": "+1/0", "above_valence_edge_in_hse06_ev": null, "below_conduction_edge_in_hse06_ev": null, "notes_on_hse06": ["Here there is no value, as at charge 0 two holes may do better in the bond that they make in the cell with nothing added, which the search didn't settle."]}, {"charges": "0/−1", "above_valence_edge_in_hse06_ev": null, "below_conduction_edge_in_hse06_ev": null, "notes_on_hse06": ["Here there is no value, as at charge 0 and −1 two holes may do better in the bond that they make in the cell with nothing added, which the search didn't settle."]}, {"charges": "−1/−2", "above_valence_edge_in_hse06_ev": null, "below_conduction_edge_in_hse06_ev": null, "notes_on_hse06": ["Here there is no value, as at charge −1 two holes may do better in the bond that they make in the cell with nothing added, which the search didn't settle."]}, {"charges": "−2/−3", "above_valence_edge_in_hse06_ev": 1.63, "below_conduction_edge_in_hse06_ev": 1.96, "above_valence_edge_in_r2scan_ev": 1.36}, {"charges": "−3/−4", "above_valence_edge_in_hse06_ev": 3.52, "below_conduction_edge_in_hse06_ev": 0.07, "above_valence_edge_in_r2scan_ev": 2.77, "notes_on_hse06": ["Here a carrier lies mainly on the film's atoms beyond the defect's first neighbours at charge −4, in a trap that the film has anyway or that the defect made."]}, {"charges": "+1/−1", "above_valence_edge_in_hse06_ev": null, "below_conduction_edge_in_hse06_ev": null, "notes_on_hse06": ["Here there is no value, as at charge −1 two holes may do better in the bond that they make in the cell with nothing added, which the search didn't settle."]}, {"charges": "−1/−3", "above_valence_edge_in_hse06_ev": null, "below_conduction_edge_in_hse06_ev": null, "notes_on_hse06": ["Here there is no value, as at charge −1 two holes may do better in the bond that they make in the cell with nothing added, which the search didn't settle."]}, {"charges": "+1/−3", "above_valence_edge_in_hse06_ev": 1.77, "below_conduction_edge_in_hse06_ev": 1.82, "above_valence_edge_in_r2scan_ev": 1.21, "notes_on_hse06": ["Here a carrier lies mainly on the film's atoms beyond the defect's first neighbours at charge +1, in a trap that the film has anyway or that the defect made."]}], "vertical_levels": [{"from_charge": "−2", "to_charge": "−1", "above_valence_edge_in_hse06_ev": 0.69, "below_conduction_edge_in_hse06_ev": 2.9}, {"from_charge": "−3", "to_charge": "−2", "above_valence_edge_in_hse06_ev": 0.65, "below_conduction_edge_in_hse06_ev": 2.94}], "states_in_hse06": [{"charge": "+1", "unpaired_electrons": 1, "carriers": "some trapped elsewhere in the film", "lowest_of_the_charges_tried_at_fermi_levels": "unknown, as one charge has no reliable energy", "formation_energy_in_r2scan_ev": 2.03, "correction_included_in_hse06_ev": 0.14, "bonds_of_the_added_Cr": "O at 1.58, O at 1.74, O at 1.77, O at 1.77, O at 1.98 Å", "new_bonds_between_anions": ["O1–O41 at 1.40 Å"], "atoms_with_most_spin": [{"atom": "Cr108", "spin": 1.01}, {"atom": "O8", "spin": -0.13, "from_the_added_atom_angstrom": 1.6, "bonds": "Cr at 1.58, W at 2.12 Å"}], "trapped_pairs": [{"what": "two holes, in a new bond", "mainly_on": [{"atom": "O1", "from_the_added_atom_angstrom": 8.9, "bonds": "O at 1.40, W at 1.99 Å"}, {"atom": "O41", "from_the_added_atom_angstrom": 9.2, "bonds": "O at 1.40, W at 2.02, W at 2.17 Å"}]}], "other_minima": [{"uncorrected_energy_over_this_in_hse06_ev": 1.29, "unpaired_electrons": 1}, {"uncorrected_energy_over_this_in_hse06_ev": 2.17, "unpaired_electrons": 1, "carriers": "on or beside the defect"}, {"uncorrected_energy_over_this_in_hse06_ev": 2.32, "unpaired_electrons": 1, "carriers": "on or beside the defect"}], "unpaired_electrons_tried_in_either_method": [1], "starts": {"HSE06": 4, "r²SCAN": 16}, "largest_force_ev_per_angstrom": 0.038, "relaxed_positions_of_atoms_that_moved_over_0.15_angstrom": {"O1": [8.4, -0.86, 9.11], "O3": [3.26, 4.35, 7.15], "O4": [11.04, 7.49, 10.75], "O5": [3.34, 4.06, -1.25], "O7": [7.49, 1.19, 7.29], "O8": [-0.07, 8.27, -0.3], "O9": [2.31, 5.76, 5.39], "O10": [-0.2, 13.48, 4.64], "O11": [12.01, 4.53, -0.03], "O12": [3.78, 1.47, 6.19], "O14": [5.52, 3.76, 13.54], "O15": [7.91, 7.22, 8.83], "O16": [7.24, 5.67, 4.65], "O17": [5.17, 8.66, 5.12], "O18": [0.71, 5.97, -1.07], "O19": [-0.3, 6.54, 5.79], "O20": [2.67, 5.87, 12.6], "O21": [6.0, 5.89, 10.21], "O22": [7.59, 0.9, 1.94], "O23": [0.36, 2.83, 12.36], "O24": [0.59, 9.75, 10.14], "O26": [6.56, 7.64, 2.77], "O27": [7.38, 4.68, 8.2], "O28": [2.91, -0.04, 8.94], "O29": [2.98, 1.59, 2.88], "O30": [1.06, 8.71, 12.5], "O31": [1.43, 4.54, 10.51], "O32": [2.86, 8.46, 0.23], "O33": [3.13, 2.84, 9.23], "O34": [4.74, 6.1, 4.48], "O35": [-1.16, 6.46, 11.33], "O36": [5.4, 9.6, 0.23], "O37": [1.04, 10.83, 0.33], "O38": [4.8, 7.24, 12.05], "O39": [3.53, 3.47, 4.4], "O40": [10.34, -0.14, 14.46], "O41": [6.86, 9.27, 7.42], "O43": [6.28, 10.39, 12.79], "O44": [10.32, 5.61, 12.61], "O45": [1.03, 8.82, 1.91], "O46": [0.84, 8.69, 7.14], "O47": [7.89, 1.39, 10.12], "O48": [0.83, 10.99, 3.83], "O49": [2.87, 0.1, 13.21], "O50": [-1.17, 8.3, 8.82], "O51": [8.71, 9.01, 11.72], "O52": [9.69, 8.75, 7.26], "O53": [9.6, 0.59, 11.84], "O54": [10.56, 3.06, 11.68], "O55": [5.05, 8.05, 8.99], "O56": [6.14, 7.01, 6.78], "O57": [3.56, 9.62, 12.45], "O59": [10.62, 8.14, 13.42], "O60": [4.32, -0.33, 11.04], "O61": [8.01, 2.48, 12.89], "O62": [4.99, 0.43, 1.3], "O63": [0.77, 3.4, 8.08], "O65": [1.4, 6.0, 7.88], "O66": [1.8, 2.08, 0.36], "O67": [0.34, -0.37, 8.81], "O68": [4.59, 2.13, 11.5], "O69": [2.14, 1.27, 11.06], "O70": [-0.11, 0.18, 12.34], "O71": [8.78, 6.16, 6.6], "O72": [5.15, 6.91, 0.45], "O73": [8.28, 6.49, 11.4], "O74": [2.83, 8.14, 10.47], "O76": [7.83, 8.19, 5.2], "O77": [8.36, 3.42, 5.9], "O78": [8.14, 3.94, 10.66], "O79": [5.62, 4.27, 6.1], "O80": [11.79, 4.08, 8.16], "O81": [4.59, 10.19, 7.36], "W82": [3.95, 4.8, 5.46], "W83": [8.81, 2.42, 11.43], "W84": [4.6, 2.39, 13.3], "W85": [8.28, 7.88, 7.04], "W86": [-1.77, 5.77, 13.26], "W88": [11.47, 5.43, 9.14], "W89": [2.7, 1.62, 4.89], "W90": [1.23, 7.02, 6.26], "W91": [6.75, 0.27, 0.63], "W92": [1.15, 1.25, 12.65], "W94": [9.92, 7.45, 12.03], "W95": [9.46, -0.67, 13.13], "W96": [2.15, 9.77, 11.39], "W97": [3.28, 1.28, 1.16], "W98": [1.7, 9.44, 3.41], "W99": [6.39, 7.29, 4.4], "W100": [7.46, 4.75, 6.35], "W101": [3.65, 1.25, 9.93], "W102": [2.04, 4.37, 8.58], "W103": [7.73, 5.7, 9.86], "W104": [1.58, 4.51, 12.29], "W105": [4.53, 8.15, -0.48], "W106": [0.01, 9.71, 8.43], "W107": [7.01, 0.51, 8.73], "Cr108": [1.23, 9.13, -0.04]}}, {"charge": "0", "unpaired_electrons": 0, "lowest_of_the_charges_tried_at_fermi_levels": "unknown, as one charge has no reliable energy", "bonds_of_the_added_Cr": "O at 1.58, O at 1.59, O at 1.64, O at 1.72, O at 2.42 Å", "other_minima": [{"uncorrected_energy_over_this_in_hse06_ev": 0.25, "unpaired_electrons": 0, "carriers": "some trapped elsewhere in the film"}], "unpaired_electrons_tried_in_either_method": [0], "starts": {"HSE06": 3, "r²SCAN": 9}, "largest_force_ev_per_angstrom": 0.024, "relaxed_positions_of_atoms_that_moved_over_0.15_angstrom": {"O1": [7.83, -0.95, 10.73], "O3": [3.13, 4.31, 7.1], "O4": [10.95, 7.48, 10.66], "O5": [3.36, 4.2, -1.24], "O6": [5.59, 0.97, 13.72], "O7": [8.3, 0.68, 8.52], "O8": [-0.14, 8.24, -0.2], "O9": [2.27, 5.75, 5.37], "O10": [-0.41, 13.52, 4.48], "O11": [11.87, 4.56, -0.05], "O12": [3.5, 1.45, 6.17], "O14": [5.52, 3.77, 13.58], "O16": [7.13, 5.46, 4.62], "O17": [5.23, 8.6, 5.07], "O18": [0.59, 5.94, -1.12], "O19": [-0.26, 6.67, 5.71], "O20": [2.51, 5.97, 12.55], "O22": [7.56, 0.86, 1.76], "O23": [0.4, 2.79, 12.36], "O24": [0.62, 9.79, 10.15], "O26": [6.52, 7.44, 2.72], "O28": [2.93, -0.02, 9.01], "O29": [2.83, 1.51, 2.78], "O30": [0.83, 8.51, 12.38], "O31": [1.36, 4.51, 10.49], "O32": [2.66, 8.48, 0.23], "O33": [3.14, 2.85, 9.17], "O34": [4.66, 5.99, 4.41], "O35": [-1.19, 6.55, 11.33], "O36": [5.28, 9.57, 0.26], "O37": [0.92, 10.68, 0.29], "O38": [4.71, 7.25, 12.07], "O39": [3.41, 3.4, 4.32], "O40": [9.89, -0.49, 14.16], "O43": [5.95, 10.24, 12.56], "O44": [10.25, 5.69, 12.56], "O45": [0.85, 8.66, 2.09], "O46": [0.84, 8.71, 7.18], "O48": [0.6, 11.0, 3.76], "O49": [2.76, -0.06, 13.2], "O50": [-1.22, 8.5, 8.89], "O51": [8.55, 8.97, 11.31], "O52": [9.68, 8.6, 7.22], "O53": [9.55, 0.74, 11.82], "O54": [10.49, 3.12, 11.64], "O57": [3.28, 9.41, 12.58], "O59": [10.28, 8.29, 13.27], "O61": [8.13, 2.75, 13.22], "O62": [4.89, 0.41, 1.27], "O63": [0.7, 3.4, 8.08], "O64": [4.17, 2.81, 0.7], "O65": [1.35, 6.02, 7.85], "O66": [1.69, 1.94, 0.27], "O67": [0.39, -0.36, 8.5], "O69": [2.21, 1.26, 11.09], "O70": [-0.15, 0.15, 12.1], "O71": [8.66, 5.98, 6.6], "O72": [4.95, 6.9, 0.41], "O75": [3.13, 9.96, 2.9], "O76": [7.86, 7.95, 5.08], "O77": [8.24, 3.27, 6.0], "O78": [8.1, 3.96, 10.7], "O79": [5.49, 4.14, 6.08], "O80": [11.84, 4.34, 8.12], "W82": [3.9, 4.7, 5.4], "W84": [4.53, 2.46, 13.27], "W85": [8.2, 7.83, 7.0], "W86": [-1.9, 5.78, 13.23], "W88": [11.42, 5.59, 9.17], "W89": [2.49, 1.61, 4.81], "W90": [1.29, 7.06, 6.2], "W91": [6.65, 0.21, 0.51], "W92": [1.11, 1.15, 12.55], "W94": [9.74, 7.46, 11.89], "W95": [9.11, -0.8, 12.71], "W96": [2.19, 9.74, 11.18], "W97": [3.24, 1.27, 1.08], "W98": [1.59, 9.47, 3.4], "W99": [6.37, 7.14, 4.36], "W100": [7.38, 4.66, 6.37], "W102": [1.95, 4.4, 8.53], "W104": [1.48, 4.53, 12.27], "W105": [4.38, 8.18, -0.51], "W106": [0.02, 9.81, 8.35], "Cr108": [1.16, 9.15, -0.27]}}, {"charge": "−1", "unpaired_electrons": 1, "carriers": "on or beside the defect", "lowest_of_the_charges_tried_at_fermi_levels": "unknown, as one charge has no reliable energy", "bonds_of_the_added_Cr": "O at 1.57, O at 1.74, O at 1.78, O at 1.78, O at 2.00 Å", "atoms_with_most_spin": [{"atom": "Cr108", "spin": 1.02}, {"atom": "O8", "spin": -0.14, "from_the_added_atom_angstrom": 1.6, "bonds": "Cr at 1.57, W at 2.18 Å"}], "unpaired_electrons_tried_in_either_method": [1], "starts": {"HSE06": 1, "r²SCAN": 8}, "largest_force_ev_per_angstrom": 0.038, "relaxed_positions_of_atoms_that_moved_over_0.15_angstrom": {"O1": [7.84, -0.95, 10.72], "O3": [3.22, 4.32, 7.11], "O4": [11.0, 7.46, 10.55], "O5": [3.32, 4.07, -1.24], "O7": [8.34, 0.7, 8.54], "O8": [-0.12, 8.31, -0.31], "O9": [2.33, 5.78, 5.38], "O10": [-0.33, 13.47, 4.5], "O11": [11.95, 4.6, -0.11], "O12": [3.63, 1.48, 6.18], "O13": [3.46, 5.62, 9.57], "O14": [5.5, 3.75, 13.52], "O16": [7.19, 5.49, 4.59], "O17": [5.3, 8.62, 5.07], "O18": [0.67, 6.0, -1.14], "O19": [-0.24, 6.58, 5.79], "O20": [2.64, 5.86, 12.54], "O22": [7.64, 0.86, 1.8], "O23": [0.35, 2.82, 12.36], "O24": [0.57, 9.74, 10.11], "O26": [6.59, 7.48, 2.71], "O28": [2.92, -0.06, 8.94], "O29": [2.95, 1.55, 2.84], "O30": [0.99, 8.68, 12.46], "O31": [1.4, 4.49, 10.48], "O32": [2.82, 8.43, 0.18], "O33": [3.15, 2.81, 9.18], "O34": [4.71, 6.03, 4.38], "O35": [-1.15, 6.5, 11.26], "O36": [5.37, 9.57, 0.22], "O37": [1.01, 10.81, 0.31], "O38": [4.79, 7.24, 12.03], "O39": [3.44, 3.44, 4.34], "O40": [10.09, -0.47, 14.12], "O42": [3.41, 7.75, 6.83], "O43": [6.1, 10.27, 12.61], "O44": [10.3, 5.68, 12.47], "O45": [1.02, 8.78, 1.9], "O46": [0.88, 8.72, 7.12], "O48": [0.76, 10.98, 3.79], "O49": [2.85, 0.07, 13.2], "O50": [-1.19, 8.34, 8.75], "O51": [8.62, 8.98, 11.27], "O52": [9.71, 8.62, 7.22], "O53": [9.57, 0.75, 11.8], "O54": [10.52, 3.11, 11.61], "O56": [6.07, 6.82, 6.67], "O57": [3.48, 9.53, 12.47], "O59": [10.39, 8.26, 13.2], "O60": [4.31, -0.34, 11.06], "O61": [8.17, 2.77, 13.22], "O62": [4.98, 0.42, 1.26], "O63": [0.76, 3.4, 8.04], "O65": [1.44, 6.01, 7.87], "O66": [1.8, 2.07, 0.34], "O67": [0.35, -0.35, 8.71], "O68": [4.52, 2.15, 11.49], "O69": [2.12, 1.25, 11.03], "O70": [-0.1, 0.16, 12.3], "O71": [8.71, 6.0, 6.58], "O72": [5.1, 6.88, 0.41], "O76": [7.92, 7.98, 5.09], "O77": [8.29, 3.29, 5.97], "O78": [8.11, 3.96, 10.7], "O79": [5.55, 4.17, 6.05], "O80": [11.8, 4.17, 8.09], "W82": [3.95, 4.76, 5.4], "W84": [4.56, 2.39, 13.28], "W85": [8.24, 7.84, 7.01], "W86": [-1.85, 5.78, 13.15], "W88": [11.44, 5.48, 9.09], "W89": [2.61, 1.62, 4.83], "W90": [1.3, 7.04, 6.28], "W91": [6.73, 0.23, 0.54], "W92": [1.16, 1.22, 12.59], "W94": [9.82, 7.46, 11.8], "W95": [9.22, -0.79, 12.72], "W96": [2.12, 9.7, 11.34], "W97": [3.27, 1.26, 1.12], "W98": [1.69, 9.45, 3.38], "W99": [6.43, 7.16, 4.35], "W100": [7.43, 4.67, 6.35], "W101": [3.73, 1.23, 9.88], "W102": [2.05, 4.33, 8.54], "W104": [1.53, 4.5, 12.26], "W105": [4.5, 8.14, -0.52], "W106": [0.01, 9.75, 8.38], "Cr108": [1.2, 9.12, -0.06]}}, {"charge": "−2", "unpaired_electrons": 2, "carriers": "on or beside the defect", "lowest_of_the_charges_tried_at_fermi_levels": "unknown, as one charge has no reliable energy", "formation_energy_in_r2scan_ev": 5.53, "correction_included_in_hse06_ev": 0.18, "bonds_of_the_added_Cr": "O at 1.69, O at 1.76, O at 1.78, O at 1.90, O at 1.96 Å", "atoms_with_most_spin": [{"atom": "Cr108", "spin": 1.85}], "unpaired_electrons_tried_in_either_method": [0, 2], "starts": {"HSE06": 3, "r²SCAN": 13}, "largest_force_ev_per_angstrom": 0.042, "relaxed_positions_of_atoms_that_moved_over_0.15_angstrom": {"O3": [3.24, 4.3, 7.12], "O4": [10.99, 7.46, 10.61], "O5": [3.33, 4.08, -1.23], "O7": [8.38, 0.65, 8.4], "O9": [2.32, 5.76, 5.38], "O10": [-0.3, 13.46, 4.52], "O11": [11.87, 4.49, -0.13], "O12": [3.69, 1.44, 6.14], "O13": [3.44, 5.62, 9.56], "O14": [5.52, 3.75, 13.55], "O16": [7.19, 5.48, 4.61], "O17": [5.29, 8.62, 5.06], "O18": [0.68, 5.98, -1.12], "O19": [-0.25, 6.53, 5.84], "O20": [2.65, 5.86, 12.55], "O22": [7.64, 0.83, 1.77], "O23": [0.37, 2.82, 12.39], "O24": [0.54, 9.76, 10.09], "O26": [6.59, 7.47, 2.73], "O28": [2.9, -0.08, 8.92], "O29": [2.95, 1.56, 2.85], "O30": [0.96, 8.62, 12.43], "O31": [1.38, 4.5, 10.49], "O32": [2.84, 8.39, 0.24], "O33": [3.16, 2.79, 9.25], "O34": [4.71, 6.02, 4.39], "O35": [-1.18, 6.47, 11.25], "O36": [5.36, 9.55, 0.17], "O37": [1.03, 10.79, 0.35], "O38": [4.76, 7.26, 12.01], "O39": [3.45, 3.43, 4.35], "O40": [10.05, -0.45, 14.17], "O42": [3.4, 7.74, 6.83], "O43": [6.08, 10.27, 12.56], "O44": [10.2, 5.68, 12.54], "O45": [0.92, 8.69, 1.96], "O46": [0.86, 8.68, 7.14], "O47": [7.41, 1.58, 10.76], "O48": [0.75, 10.96, 3.8], "O49": [2.79, 0.02, 13.21], "O50": [-1.23, 8.34, 8.77], "O51": [8.64, 9.02, 11.3], "O52": [9.7, 8.62, 7.23], "O53": [9.6, 0.77, 11.82], "O54": [10.51, 3.19, 11.57], "O56": [6.06, 6.82, 6.67], "O57": [3.44, 9.55, 12.44], "O58": [5.42, 1.13, 9.19], "O59": [10.36, 8.27, 13.25], "O60": [4.27, -0.33, 11.07], "O61": [8.21, 2.76, 13.21], "O62": [4.98, 0.41, 1.25], "O63": [0.79, 3.34, 8.07], "O65": [1.45, 5.97, 7.89], "O66": [1.78, 2.05, 0.34], "O67": [0.34, -0.37, 8.63], "O68": [4.55, 2.17, 11.5], "O69": [2.11, 1.25, 11.04], "O70": [-0.13, 0.16, 12.27], "O71": [8.71, 6.0, 6.59], "O72": [5.14, 6.86, 0.4], "O74": [2.8, 8.12, 10.4], "O76": [7.91, 7.97, 5.09], "O77": [8.28, 3.28, 6.0], "O79": [5.55, 4.16, 6.06], "O80": [11.73, 4.16, 8.07], "W82": [3.94, 4.75, 5.41], "W84": [4.57, 2.41, 13.29], "W85": [8.23, 7.84, 7.02], "W86": [-1.82, 5.9, 13.25], "W88": [11.4, 5.46, 9.09], "W89": [2.62, 1.59, 4.82], "W90": [1.29, 6.97, 6.35], "W91": [6.7, 0.22, 0.51], "W92": [1.15, 1.21, 12.58], "W94": [9.8, 7.47, 11.85], "W95": [9.22, -0.76, 12.74], "W96": [2.02, 9.62, 11.39], "W97": [3.24, 1.24, 1.12], "W98": [1.64, 9.39, 3.41], "W99": [6.43, 7.15, 4.37], "W100": [7.42, 4.67, 6.38], "W101": [3.78, 1.11, 9.93], "W102": [2.12, 4.21, 8.6], "W104": [1.52, 4.49, 12.27], "W105": [4.49, 8.1, -0.51], "W106": [-0.02, 9.73, 8.35], "Cr108": [1.2, 9.07, 0.05]}}, {"charge": "−3", "unpaired_electrons": 3, "carriers": "on or beside the defect", "lowest_of_the_charges_tried_at_fermi_levels": "unknown, as one charge has no reliable energy", "formation_energy_in_r2scan_ev": 6.89, "correction_included_in_hse06_ev": 0.23, "bonds_of_the_added_Cr": "O at 1.91, O at 1.94, O at 1.95, O at 1.95, O at 1.99, O at 2.00 Å", "atoms_with_most_spin": [{"atom": "Cr108", "spin": 2.73}], "unpaired_electrons_tried_in_either_method": [1, 3], "starts": {"HSE06": 1, "r²SCAN": 13}, "largest_force_ev_per_angstrom": 0.05, "relaxed_positions_of_atoms_that_moved_over_0.15_angstrom": {"O1": [7.95, -0.84, 10.13], "O2": [1.47, 8.2, 4.85], "O4": [11.12, 7.73, 11.44], "O5": [4.13, 4.77, -1.09], "O7": [8.3, 0.55, 7.74], "O10": [-0.76, 13.1, 4.07], "O11": [12.13, 4.36, -0.58], "O12": [3.0, 1.15, 6.26], "O14": [5.94, 3.54, 14.26], "O15": [7.91, 7.17, 8.46], "O17": [5.04, 8.44, 4.87], "O19": [-0.42, 6.7, 6.12], "O20": [3.26, 6.3, 12.13], "O21": [5.94, 5.98, 10.09], "O23": [1.09, 3.21, 13.09], "O25": [-3.6, 7.09, 9.98], "O26": [6.06, 7.13, 2.52], "O27": [7.24, 4.67, 8.15], "O29": [3.22, 1.36, 2.97], "O31": [1.53, 4.72, 10.8], "O32": [3.5, 8.38, 0.23], "O33": [3.18, 2.89, 9.53], "O35": [-1.07, 6.49, 11.48], "O36": [5.88, 9.79, 0.03], "O37": [1.5, 10.43, 0.56], "O38": [5.14, 7.81, 11.67], "O39": [3.05, 3.25, 4.56], "O40": [10.4, 0.14, 14.07], "O41": [6.87, 9.02, 6.88], "O42": [3.28, 7.72, 6.8], "O43": [6.39, 10.61, 12.47], "O45": [1.28, 8.15, 1.98], "O47": [7.7, 1.77, 10.07], "O48": [0.54, 10.7, 3.49], "O49": [2.71, -0.23, 13.41], "O51": [8.82, 9.31, 11.37], "O52": [9.61, 8.51, 6.58], "O54": [10.37, 3.5, 11.26], "O55": [5.02, 8.0, 8.76], "O56": [5.92, 6.75, 6.52], "O57": [3.51, 9.57, 12.53], "O59": [9.57, 8.28, 13.75], "O60": [4.34, -0.22, 11.26], "O61": [8.16, 2.65, 12.87], "O63": [0.69, 3.43, 8.57], "O64": [4.27, 2.66, 0.48], "O66": [1.88, 1.79, 0.69], "O67": [0.19, -0.48, 8.92], "O68": [4.9, 2.36, 11.57], "O69": [2.4, 1.49, 11.56], "O70": [-0.13, 0.8, 12.45], "O71": [8.52, 5.88, 6.28], "O72": [5.92, 7.05, -0.18], "O73": [8.15, 6.86, 11.14], "O74": [2.84, 8.32, 10.29], "O75": [3.19, 9.78, 3.25], "O76": [7.63, 7.76, 4.71], "O78": [7.94, 4.26, 10.66], "O81": [4.64, 10.12, 7.22], "W83": [8.77, 2.69, 11.29], "W84": [4.85, 2.53, 13.49], "W85": [8.12, 7.74, 6.61], "W86": [-1.99, 6.3, 13.21], "W87": [4.92, 8.38, 6.7], "W89": [2.29, 1.33, 4.73], "W90": [1.17, 7.02, 6.57], "W92": [1.33, 1.4, 13.03], "W93": [4.31, 7.17, 10.13], "W94": [9.57, 7.64, 12.17], "W95": [9.53, -0.38, 12.72], "W96": [2.02, 9.53, 11.54], "W97": [3.45, 0.87, 1.25], "W98": [1.61, 9.19, 3.38], "W99": [6.08, 6.92, 4.19], "W101": [4.0, 1.25, 10.3], "W102": [2.12, 4.25, 8.9], "W103": [7.66, 5.82, 9.68], "W104": [2.1, 4.87, 12.51], "W106": [0.14, 9.95, 8.55], "W107": [7.23, 0.23, 9.01], "Cr108": [1.57, 8.49, 0.08]}}, {"charge": "−4", "unpaired_electrons": 2, "carriers": "some trapped elsewhere in the film", "lowest_of_the_charges_tried_at_fermi_levels": "unknown, as one charge has no reliable energy", "formation_energy_in_r2scan_ev": 9.66, "correction_included_in_hse06_ev": 0.39, "bonds_of_the_added_Cr": "O at 1.92, O at 1.92, O at 1.95, O at 1.97, O at 1.99, O at 2.00 Å", "atoms_with_most_spin": [{"atom": "Cr108", "spin": 2.74}, {"atom": "W102", "spin": -0.61, "from_the_added_atom_angstrom": 6.4, "bonds": "O at 1.68, O at 1.94, O at 1.96, O at 2.07, O at 2.08, O at 2.12 Å"}], "other_minima": [{"uncorrected_energy_over_this_in_hse06_ev": 0.0, "unpaired_electrons": 4}], "unpaired_electrons_tried_in_either_method": [0, 2, 4], "starts": {"HSE06": 4, "r²SCAN": 13}, "largest_force_ev_per_angstrom": 0.034, "relaxed_positions_of_atoms_that_moved_over_0.15_angstrom": {"O1": [7.91, -0.85, 10.21], "O2": [1.45, 8.25, 4.85], "O4": [11.08, 7.67, 11.35], "O5": [4.14, 4.78, -1.02], "O7": [8.24, 0.56, 7.81], "O10": [-0.82, 13.1, 3.98], "O11": [12.16, 4.38, -0.6], "O12": [2.88, 1.14, 6.28], "O14": [5.99, 3.56, 14.21], "O15": [7.87, 7.15, 8.48], "O17": [5.02, 8.47, 4.91], "O19": [-0.44, 6.72, 6.07], "O20": [3.27, 6.29, 12.15], "O21": [5.9, 5.93, 10.1], "O23": [1.1, 3.21, 13.18], "O25": [-3.63, 7.08, 9.99], "O26": [6.01, 7.16, 2.55], "O29": [3.27, 1.36, 3.01], "O31": [1.52, 4.66, 10.89], "O32": [3.51, 8.39, 0.24], "O33": [3.15, 2.84, 9.52], "O35": [-1.06, 6.49, 11.47], "O36": [5.91, 9.78, 0.03], "O37": [1.52, 10.46, 0.6], "O38": [5.14, 7.79, 11.69], "O39": [3.0, 3.25, 4.59], "O40": [10.41, 0.09, 14.04], "O41": [6.84, 9.03, 6.93], "O43": [6.4, 10.6, 12.46], "O45": [1.28, 8.16, 1.97], "O47": [7.67, 1.76, 10.15], "O48": [0.52, 10.71, 3.46], "O49": [2.71, -0.19, 13.46], "O51": [8.82, 9.29, 11.32], "O52": [9.58, 8.51, 6.6], "O54": [10.39, 3.5, 11.25], "O55": [5.0, 7.96, 8.78], "O57": [3.55, 9.59, 12.53], "O59": [9.57, 8.26, 13.7], "O60": [4.25, -0.2, 11.29], "O61": [8.24, 2.65, 12.92], "O64": [4.33, 2.67, 0.55], "O66": [1.91, 1.83, 0.76], "O68": [4.87, 2.36, 11.61], "O69": [2.33, 1.5, 11.58], "O70": [-0.16, 0.8, 12.56], "O71": [8.49, 5.89, 6.31], "O72": [5.92, 7.05, -0.15], "O73": [8.1, 6.83, 11.16], "O74": [2.84, 8.32, 10.31], "O75": [3.19, 9.81, 3.24], "O76": [7.59, 7.78, 4.75], "O78": [7.93, 4.24, 10.69], "O80": [11.74, 4.09, 8.2], "O81": [4.6, 10.11, 7.29], "W83": [8.78, 2.69, 11.32], "W84": [4.87, 2.53, 13.5], "W85": [8.08, 7.74, 6.62], "W86": [-1.97, 6.33, 13.19], "W87": [4.89, 8.38, 6.75], "W89": [2.24, 1.35, 4.71], "W90": [1.14, 7.05, 6.54], "W92": [1.32, 1.4, 13.08], "W93": [4.28, 7.15, 10.16], "W94": [9.55, 7.61, 12.12], "W95": [9.53, -0.4, 12.69], "W96": [2.06, 9.59, 11.52], "W97": [3.49, 0.89, 1.28], "W98": [1.61, 9.21, 3.36], "W99": [6.02, 6.92, 4.22], "W101": [3.91, 1.34, 10.28], "W102": [2.0, 4.3, 8.91], "W103": [7.62, 5.78, 9.68], "W104": [2.1, 4.86, 12.56], "W106": [0.11, 9.96, 8.58], "W107": [7.18, 0.23, 9.09], "Cr108": [1.57, 8.53, 0.07]}}]}